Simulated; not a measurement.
{"formula": "Ra2B5O9I", "space_group": "Pnn2", "property": "point defect", "of": {"defect": "O vacancy", "site": ["O", "4c", 0.2326, 0.3, 0.0496]}, "method": {"name": "DD-RSH-CAM supercell at one k-point, with the atoms held where r²SCAN left them after a search in PBEsol, and corrected for its size", "program": "VASP 6.6.1, with our DFT code for the band gap and the permittivities, and pydefect 0.10.1 for the correction", "known_error": "Seven anion vacancies' levels were 0.2 eV from measured ones on average."}, "notes": ["In our tests on nine oxides of Zn, Cd or main-group metals, DD-RSH-CAM's gap was always wider than the measured one, by 0.7 eV on average. So this gap may be too wide, and levels may lie nearer one edge or both than is given.", "The remaining notes are on the crystal's structure and ground state.", "Nearly all the compounds of Ra from which the hull is built are copies of like elements' compounds, so a missing competing phase is likelier than usual.", "The gap in r²SCAN is typically 20 to 30% too narrow, by our tests.", "With spin–orbit coupling a gap in r²SCAN is usually too narrow, so it needn't be nearer the real one than the gap without."], "caution": "Some of these results are doubtful; see the notes after them.", "values": {"host_band_gap_eV": 6.84, "stable_charges": [2, 0], "further_charges_may_be_stable": true, "transition_levels": [{"charges": "+2/0", "above_valence_band_eV": 4.41, "below_conduction_band_eV": 2.43}]}, "structure": {"cell": {"a": 12.027, "b": 11.881, "c": 6.745}, "sites": [["Ra", "4c", 0.0218, 0.2125, 0], ["Ra", "4c", 0.2235, 0.5451, 0.1549], ["B", "4c", 0.0477, 0.7324, 0.4697], ["B", "4c", 0.1763, 0.2963, 0.5], ["B", "4c", 0.216, 0.7156, 0.6782], ["B", "4c", 0.232, 0.8121, 0.3431], ["B", "4c", 0.2571, 0.9851, 0.1334], ["O", "4c", 0.062, 0.2763, 0.418], ["O", "4c", 0.0923, 0.7193, 0.654], ["O", "4c", 0.1212, 0.7542, 0.3134], ["O", "4c", 0.1851, 0.2625, 0.7092], ["O", "4c", 0.1997, 0.4193, 0.4837], ["O", "4c", 0.2168, 0.9342, 0.3009], ["O", "4c", 0.2417, 0.7301, 0.8853], ["O", "4c", 0.2432, 0.0989, 0.0977], ["O", "4c", 0.2326, 0.3, 0.0496], ["I", "2a", 0, 0, 0.6393], ["I", "2b", 0, 0.5, -0.1325]], "relaxed_in": "r²SCAN", "starting_structure": "a guess, made by putting other elements into a known structure and scaling its cell"}, "ground_state": {"method": "r²SCAN", "program": "our DFT code", "energy_above_hull_meV_per_atom": 8, "magnetic_order": "none"}, "notes_on_the_results": {"notes": ["Charges from +2 to 0 were calculated, in a supercell of 136 atoms whose images lie 13.5 Å apart. There, at one mean-value k-point, away from Γ, VASP relaxed nine defect structures with PBEsol, and then, with r²SCAN, the best at each charge that the defect held. A relaxation stops, often at its first step in the second functional, once it is predicted to gain under 4 meV more in the first or 8 meV in the second, and that gain is counted. One that runs out of steps may have up to 50 meV left. The size correction (after Kumagai and Oba) uses a static permittivity of 6.8 to 7.4 by axis. Of three sites it is on the one that is lowest at a charge of +2, by 0.36 and 0.79 eV in PBEsol. Its other charges were started only there, and on another site its levels may differ. Of the nine sites that O has, only three were calculated.", "VASP then ran DD-RSH-CAM on three of the defect's structures and on the perfect cell, with the atoms held. Those are the states that were stable in r²SCAN or might become so, and the hybrid hasn't tested any other charge. The valence-band top is the perfect cell's highest level, moved by r²SCAN's step from its k-point to the true top, and the gap of 6.8 eV is DD-RSH-CAM's by our DFT code. These values leave out spin–orbit coupling, which narrows the ground state's gap by 0.15 eV. DD-RSH-CAM's share of exact exchange falls from 100% at short range to 32% at long range, which is the inverse of the crystal's electronic permittivity, and is half way between at 0.4 Å.", "As the Fermi level rises through the gap, the defect's charge goes from +2 to 0. (+2/0) lies 4.41 eV above the valence-band top and 2.43 eV below the conduction-band bottom. It takes more than one electron at once, but there the charge +1 lies 0.07 eV higher, so near that a negative U isn't shown. No negative state was found to be stable in the gap.", "Counting from the valence-band top, the study from r²SCAN's energies, in HSE06's gap of 5.3 eV, has (+2/0) at 3.13 eV. That puts (+2/0) 2.21 eV below HSE06's conduction-band bottom.", "At a charge of +2, its 2 nearest B (at first 1.46 Å away) move about 0.5 Å outwards. At a charge of 0, its 2 nearest B (at first 1.46 Å away) move about 0.2 Å inwards.", "No run was made at a negative charge, since the search stops where PBEsol shows no level of the defect's own for more electrons, so such a state isn't ruled out.", "The remaining notes are on the crystal's structure and ground state.", "The crystal's relaxation moved far from the starting structure.", "The ground state's band edges weren't searched for again with spin–orbit coupling, so its gap with that may be too wide."]}, "run_times": {"this_property": ["Our DFT code, r²SCAN DFPT permittivity and Born charges with their ground state (68 atoms, 12 k-points, 96-point k-mesh for the field's response in a reduced basis): 9.2 min on 16 vCPUs (AMD EPYC).", "Our DFT code, RPA@r²SCAN dielectric matrix at one q-point with its ground state (68 atoms, 2 k-points, 4,020 empty bands, 100 eV screening cutoff): 14 min on 16 vCPUs (Intel Xeon).", "Our DFT code, DD-RSH-CAM single point (68 atoms, 4 k-points): 4.4 min on 32 vCPUs (Intel Xeon).", "Our DFT code, DD-RSH-CAM's screened stand-in single point with band energies (68 atoms, 4 k-points, bands at 1 k-point): 8.0 min on 32 vCPUs (Intel Xeon).", "Our DFT code, r²SCAN single point (68 atoms, 12 k-points): 42 s on 16 vCPUs (Intel Xeon).", "Our DFT code, HSE06 single point with band energies (68 atoms, 4 k-points, bands at 1 k-point): 6.4 min on 32 vCPUs (Intel Xeon).", "Our DFT code, r²SCAN single point with band energies (68 atoms, 45 k-points, bands at 4 k-points): 2.2 min on 16 vCPUs (Intel Xeon).", "Our DFT code, r²SCAN DFPT Γ-point phonons, permittivity and Born charges with their ground state (68 atoms, 12 k-points, 96-point k-mesh for the field's response in a reduced basis): 90 min on 32 vCPUs (Intel Xeon).", "pydefect, finite-size charge corrections, 10 runs: 2 to 4 s each on 4 vCPUs, summing to 24 s.", "Its runs, timed or not, include those on the perfect crystal, and the semilocal search for the defect's structures."]}}